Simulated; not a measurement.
{"formula": "TiRuSi", "space_group": "Ima2", "property": "electron–phonon coupling and superconductivity", "method": {"name": "An attempt at harmonic phonons and their coupling to the electrons by linear response in r²SCAN, without spin–orbit coupling", "program": "dft", "known_error": "In our tests, several metals that have been made had an imaginary phonon in PBEsol, and of the 48 that didn't, three had one in r²SCAN."}, "caution": "The crystal's structure or ground state is in some doubt; see the notes after the results.", "structure": {"cell": {"a": 7.056, "b": 11.141, "c": 6.458}, "sites": [["Ti", "4b", 0.25, 0.004, 0], ["Ti", "4b", 0.25, 0.2238, 0.3526], ["Ti", "4b", 0.25, 0.6954, 0.8797], ["Ru", "4a", 0, 0, 0.3294], ["Ru", "8c", 0.035, 0.6263, 0.2071], ["Si", "4b", 0.25, 0.031, 0.5902], ["Si", "8c", 0.0072, 0.6675, 0.5786]], "relaxed_in": "r²SCAN", "starting_structure": "a measured one from the Crystallography Open Database"}, "values": {"electron_phonon_coupling_lambda": null, "superconducting_temperature_K": null}, "ground_state": {"method": "r²SCAN", "program": "dft", "energy_above_hull_meV_per_atom": 0, "magnetic_order": "none"}, "notes_on_the_results": {"notes": ["No value is given. In r²SCAN it has an imaginary harmonic phonon, of 8.7i meV at Γ. The crystal may distort, or be held by its atoms' own motion, or the functional may be wrong. In that phonon, Ru has 66% of the atoms' mean square displacement and Si 29%. That displacement is 66% along a and 26% along c. Of the mean square motion between Ru and its nearest neighbours (Si), 4% is along the bonds and the rest across them. The run stops at the first phonon past about 2.5i meV, so any that it hadn't reached may be more strongly imaginary.", "The remaining notes are on the crystal's structure and ground state.", "Learned potentials relaxed some other structures of this formula and put them higher, and DFT didn't calculate them, so one may still be lower."]}, "run_times": {"this_property": ["r²SCAN single point, 2 runs (18 atoms): 10 s (32 k-points) and 72 s (384 k-points) on 4 vCPUs.", "r²SCAN relaxation (18 atoms, 144 k-points, 2 steps): 32 s on 4 vCPUs (Intel Xeon 6975P-C).", "r²SCAN DFPT electron–phonon coupling with its ground state, Boltzmann resistivity and Eliashberg equations, stopped early after an imaginary phonon (18 atoms, 243 k-points, 9-point q-mesh): 36 min on 60 vCPUs (Intel Xeon).", "Together these used 36 vCPU-hours."]}}